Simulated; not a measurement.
{"formula": "MnPdPtZn", "space_group": "I-4m2", "property": "magnetic ground state among collinear orders", "method": {"name": "r²SCAN", "program": "dft", "known_error": "On metals of V to Ni other than oxides and halides in our tests, it told rightly whether a magnet has a net moment or is an antiferromagnet in 82 of 96, made strong magnets' net moments 14% too large on average, and gave moments to 13 of 22 that have no magnetic order. Its competing phases and elements may have used any of our builds. Put on one zero, their energies agreed within 0.13 meV per atom in nine of ten, but about one magnetic run in fifty ended in another state."}, "notes": ["The moments are spins alone, and a site's is that within a sphere whose radius is about 0.4 of its atom's shortest bond.", "The values with spin–orbit coupling rest on a further run, with no atom moved and the spins started along c. All the others leave it out.", "Plain r²SCAN's moments in the antiferromagnetic metals that we tested were about right where the measured ones are large, but 1 to 2 μB too high where those are about 2 μB or less. Plain r²SCAN also gives moments, small or large, to many metals that have no magnetic order."], "caution": "Some of these results are doubtful; see the notes after them.", "values": {"magnetic_order": "antiferromagnetic", "kind_of_order_is_decided_in_this_method": true, "net_moment_μB_per_formula_unit": 0.0, "site_moments_μB": {"Mn": [4.05, -4.05]}, "with_spin_orbit": {"sizes_of_spin_moments_μB": {"Mn": 4.04}}, "without_it_on_the_same_k_points": {"sizes_of_spin_moments_μB": {"Mn": 4.05}}, "list_of_orders_from_another_structure_or_filling": [{"order": "the ground state's order (spins opposed in 2/3 of the Mn–Mn pairs at 4.34 Å and none at 6.14 Å)", "energy_meV_per_magnetic_atom": -10.9}, {"order": "parallel spins", "energy_meV_per_magnetic_atom": 0}, {"order": "spins opposed in half of the Mn–Mn pairs at 4.34 Å and all at 6.14 Å", "energy_meV_per_magnetic_atom": 21}, {"order": "spins opposed in 2/3 of the Mn–Mn pairs at 4.34 Å and 1/3 at 6.14 Å", "energy_meV_per_magnetic_atom": 32}]}, "structure": {"cell": {"a": 4.066, "c": 6.959}, "sites": [["Mn", "2a", 0, 0, 0], ["Pd", "2c", 0, 0.5, 0.25], ["Pt", "2d", 0, 0.5, 0.75], ["Zn", "2b", 0, 0, 0.5]], "relaxed_in": "r²SCAN", "starting_structure": "a calculated one from the Alexandria database"}, "ground_state": {"method": "r²SCAN", "program": "dft", "energy_above_hull_meV_per_atom": 30}, "notes_on_the_results": {"notes": ["By their coarse meshes of k-points, the list's energies can be several meV off.", "The runs in the list of orders had another structure, spin state or filling of the orbitals than the ground state, so their energies don't measure the coupling of its spins.", "The crystal's relaxation began in space group F-43m with 4 atoms in the primitive cell, and didn't keep that symmetry.", "Spins are parallel out to 4.07 Å, and opposed in all of the Mn–Mn pairs at 4.51 Å and in none at 5.75 Å. The spins form alternating (001) layers, 3.5 Å apart. In the usual cubic axes of the undistorted crystal, they are (100) layers.", "This is the lowest state found from four collinear starts. The list's distances and energies, per Mn, are from rougher runs with fewer k-points, on the structure to which parallel spins first relaxed. With the two compared states relaxed and with the full k-points, this state lies 86 meV per Mn below parallel spins.", "This order ends lower than in the list, after a relaxation that strains the crystal by up to 12.5%.", "Parallel spins gain 88 meV per Mn by a distortion that changes the crystal's symmetry, to which an opposed order led, and the comparison allows for that."]}}